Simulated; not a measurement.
{"material": "amorphous Ta₀.₉Sr₀.₁O₂.₃₅ on GaN", "family": "amorphous insulators on GaN and silicon carbide", "design": {"channel": "GaN", "host": "Ta", "guest": "Sr", "share": 0.1, "nitrogen": 0}, "what": "one periodic stack of amorphous Ta₀.₉Sr₀.₁O₂.₃₅ and GaN(0001), with two interfaces", "formula": "Ga120Sr3Ta28H18N120O82", "method": "Quenched from the melt with the learned potential PET-MAD, and partly relaxed in r²SCAN with the channel's inner planes held. The barriers use this stack's line-up, HSE06 edges for the channel, and dielectric-dependent PBE0 edges for the vibrating glass. The channel is two mirrored halves, whose backs are capped with hydrogen and face each other across a gap.", "check_against_measurements": {"summary": "Barriers for holes were compared with 18 photoemission values from three groups, mostly of simple oxides on GaN. A change of insulator within one group's values was 0.63 eV off, against 1.03 eV for predicting no change, but among the metal oxides alone it was hardly better than predicting no change. Barriers for electrons failed the same check (1.6 eV off, no better than no change), and oxynitrides, the interface's own dipole and the other properties are unchecked.", "properties": {"barrier for holes": {"bar": "missed, with an error in a change of 0.63 eV, where 0.5 was allowed and predicting no change gives 1.03", "least_change_taken_as_resolved": "0.65 eV"}}, "failed": {"barrier for electrons": "an error in a change of 1.63 eV, against a bar of 0.50 and 1.60 for predicting no change"}}, "known_limit": "Against 12 measured cases on GaN and SiC, ten of this method's conduction edges were within about 0.8 eV, as often high as low. MgO's was about 3 eV too low, and that of an oxide of Al and Ti 1.5 eV too high. So a change in the barrier for electrons between insulators was no better than predicting none.", "caveats": ["By our own rule, a cell is partly crystallised if its cations' strongest Bragg peak is over half a perfect crystal's. Glassy ones have 0.15 to 0.4 of it, and some lie between.", "The hybrid's gaps of these glasses can miss those of real films by about 2 eV either way. Silica's is 9.9 eV against a measured 8.9 (Afanas'ev and Stesmans, 2000), and MgO's barriers on GaN are 2.3 eV for holes and 0.1 for electrons, against a measured 1.2 and 2.8 (Supardan and colleagues, 2019)."], "against_photoemission": "This very pair wasn't compared. In the check's Ta₂O₅ on GaN, the insulator's conduction edge over the channel's valence edge is 0.78 eV above one group's measured value, and the barrier for holes is 0.44 eV above one group's measured value. This design may miss by another amount.", "quench_ps": 13.8, "partly_crystallised": false, "strongest_bragg_peak_of_the_cations": 0.329, "barriers_ev": {"electrons": 1.154, "holes": 1.425}, "r2scan_gap_at_one_k_point_ev": 2.411, "largest_force_left_ev_angstrom": 0.122, "structure_from_learned_potential": {"lattice_angstrom": [[9.567, 5.524, 0.0], [-9.567, 5.524, 0.0], [0.0, 0.0, 45.874]], "sites_fractional": [["Ga", 0.9982, 0.5057, 0.6121], ["Ga", 0.167, 0.8391, 0.6111], ["Ga", 0.9951, 0.9968, 0.6135], ["Ga", 0.1645, 0.3337, 0.6125], ["Ga", 0.3389, 0.6708, 0.6138], ["Ga", 0.3361, 0.1736, 0.6087], ["Ga", 0.5016, 0.5033, 0.6099], ["Ga", 0.6693, 0.8379, 0.6121], ["Ga", 0.4951, 0.0048, 0.6103], ["Ga", 0.668, 0.3372, 0.6117], ["Ga", 0.829, 0.6679, 0.6106], ["Ga", 0.8292, 0.1702, 0.6119], ["N", 0.1711, 0.6711, 0.5995], ["N", 0.3308, 0.0037, 0.5958], ["N", 0.1616, 0.165, 0.5985], ["N", 0.3311, 0.5011, 0.5985], ["N", 0.5017, 0.8387, 0.5985], ["N", 0.504, 0.3381, 0.5961], ["N", 0.6656, 0.6718, 0.5966], ["N", 0.8343, 0.0056, 0.5983], ["N", 0.6642, 0.1701, 0.5969], ["N", 0.8314, 0.5027, 0.597], ["N", 0.9975, 0.8334, 0.5976], ["N", 0.9988, 0.3374, 0.5989], ["Ga", 0.1678, 0.6674, 0.5559], ["Ga", 0.3331, 0.0002, 0.5542], ["Ga", 0.1651, 0.1659, 0.5554], ["Ga", 0.3328, 0.5002, 0.5555], ["Ga", 0.5004, 0.8339, 0.5556], ["Ga", 0.5014, 0.3341, 0.5543], ["Ga", 0.6668, 0.6675, 0.5546], ["Ga", 0.8336, 0.0007, 0.5556], ["Ga", 0.6663, 0.1674, 0.5549], ["Ga", 0.8327, 0.5, 0.5549], ["Ga", 0.9997, 0.8336, 0.5552], ["Ga", 0.9996, 0.3338, 0.5557], ["N", 0.0, 0.5, 0.5411], ["N", 0.1667, 0.8333, 0.5411], ["N", 0.0, 0.0, 0.5411], ["N", 0.1667, 0.3333, 0.5411], ["N", 0.3333, 0.6667, 0.5411], ["N", 0.3333, 0.1667, 0.5411], ["N", 0.5, 0.5, 0.5411], ["N", 0.6667, 0.8333, 0.5411], ["N", 0.5, 0.0, 0.5411], ["N", 0.6667, 0.3333, 0.5411], ["N", 0.8333, 0.6667, 0.5411], ["N", 0.8333, 0.1667, 0.5411], ["Ga", 0.0, 0.5, 0.4984], ["Ga", 0.1667, 0.8333, 0.4984], ["Ga", 0.0, 0.0, 0.4984], ["Ga", 0.1667, 0.3333, 0.4984], ["Ga", 0.3333, 0.6667, 0.4984], ["Ga", 0.3333, 0.1667, 0.4984], ["Ga", 0.5, 0.5, 0.4984], ["Ga", 0.6667, 0.8333, 0.4984], ["Ga", 0.5, 0.0, 0.4984], ["Ga", 0.6667, 0.3333, 0.4984], ["Ga", 0.8333, 0.6667, 0.4984], ["Ga", 0.8333, 0.1667, 0.4984], ["N", 0.1667, 0.6667, 0.4844], ["N", 0.3333, 1.0, 0.4844], ["N", 0.1667, 0.1667, 0.4844], ["N", 0.3333, 0.5, 0.4844], ["N", 0.5, 0.8333, 0.4844], ["N", 0.5, 0.3333, 0.4844], ["N", 0.6667, 0.6667, 0.4844], ["N", 0.8333, 1.0, 0.4844], ["N", 0.6667, 0.1667, 0.4844], ["N", 0.8333, 0.5, 0.4844], ["N", 0.0, 0.8333, 0.4844], ["N", 1.0, 0.3333, 0.4844], ["Ga", 0.1667, 0.6667, 0.4418], ["Ga", 0.3333, 1.0, 0.4418], ["Ga", 0.1667, 0.1667, 0.4418], ["Ga", 0.3333, 0.5, 0.4418], ["Ga", 0.5, 0.8333, 0.4418], ["Ga", 0.5, 0.3333, 0.4418], ["Ga", 0.6667, 0.6667, 0.4418], ["Ga", 0.8333, 1.0, 0.4418], ["Ga", 0.6667, 0.1667, 0.4418], ["Ga", 0.8333, 0.5, 0.4418], ["Ga", 0.0, 0.8333, 0.4418], ["Ga", 1.0, 0.3333, 0.4418], ["N", 0.0, 0.5, 0.4278], ["N", 0.1667, 0.8333, 0.4278], ["N", 0.0, 0.0, 0.4278], ["N", 0.1667, 0.3333, 0.4278], ["N", 0.3333, 0.6667, 0.4278], ["N", 0.3333, 0.1667, 0.4278], ["N", 0.5, 0.5, 0.4278], ["N", 0.6667, 0.8333, 0.4278], ["N", 0.5, 0.0, 0.4278], ["N", 0.6667, 0.3333, 0.4278], ["N", 0.8333, 0.6667, 0.4278], ["N", 0.8333, 0.1667, 0.4278], ["Ga", 0.0, 0.5, 0.3852], ["Ga", 0.1667, 0.8333, 0.3852], ["Ga", 0.0, 0.0, 0.3852], ["Ga", 0.1667, 0.3333, 0.3852], ["Ga", 0.3333, 0.6667, 0.3852], ["Ga", 0.3333, 0.1667, 0.3852], ["Ga", 0.5, 0.5, 0.3852], ["Ga", 0.6667, 0.8333, 0.3852], ["Ga", 0.5, 0.0, 0.3852], ["Ga", 0.6667, 0.3333, 0.3852], ["Ga", 0.8333, 0.6667, 0.3852], ["Ga", 0.8333, 0.1667, 0.3852], ["N", 0.1667, 0.6667, 0.3712], ["N", 0.3333, 1.0, 0.3712], ["N", 0.1667, 0.1667, 0.3712], ["N", 0.3333, 0.5, 0.3712], ["N", 0.5, 0.8333, 0.3712], ["N", 0.5, 0.3333, 0.3712], ["N", 0.6667, 0.6667, 0.3712], ["N", 0.8333, 1.0, 0.3712], ["N", 0.6667, 0.1667, 0.3712], ["N", 0.8333, 0.5, 0.3712], ["N", 0.0, 0.8333, 0.3712], ["N", 1.0, 0.3333, 0.3712], ["H", 0.3333, 1.0, 0.349], ["H", 0.1667, 0.1667, 0.349], ["H", 0.3333, 0.5, 0.349], ["H", 0.5, 0.8333, 0.349], ["H", 0.6667, 0.6667, 0.349], ["H", 0.6667, 0.1667, 0.349], ["H", 0.8333, 0.5, 0.349], ["H", 0.0, 0.8333, 0.349], ["H", 1.0, 0.3333, 0.349], ["Ga", 0.0102, 0.5102, 0.9977], ["Ga", 0.1692, 0.8415, 0.9998], ["Ga", 0.9979, 0.0005, 0.9991], ["Ga", 0.1707, 0.3348, 0.0009], ["Ga", 0.3395, 0.6673, 0.0013], ["Ga", 0.3384, 0.1688, 0.9997], ["Ga", 0.5032, 0.5011, 0.0009], ["Ga", 0.6687, 0.8359, 0.0007], ["Ga", 0.5007, 0.0005, 0.0017], ["Ga", 0.6713, 0.34, 0.0005], ["Ga", 0.8379, 0.6704, 0.9992], ["Ga", 0.836, 0.1703, 0.9997], ["N", 0.1747, 0.6754, 0.0133], ["N", 0.336, 0.0036, 0.0145], ["N", 0.1677, 0.165, 0.0128], ["N", 0.3362, 0.5004, 0.0153], ["N", 0.5032, 0.8347, 0.0153], ["N", 0.5025, 0.3352, 0.015], ["N", 0.67, 0.669, 0.0134], ["N", 0.8351, 0.0037, 0.0143], ["N", 0.6692, 0.1703, 0.0132], ["N", 0.842, 0.5053, 0.0131], ["N", 0.0012, 0.8374, 0.0146], ["N", 0.0034, 0.3391, 0.0125], ["Ga", 0.1677, 0.6681, 0.0561], ["Ga", 0.3332, 0.0003, 0.0567], ["Ga", 0.1667, 0.1657, 0.056], ["Ga", 0.334, 0.5001, 0.0571], ["Ga", 0.5005, 0.8332, 0.0571], ["Ga", 0.5001, 0.3333, 0.0568], ["Ga", 0.6674, 0.667, 0.0563], ["Ga", 0.8339, 0.0004, 0.0565], ["Ga", 0.6672, 0.1673, 0.0563], ["Ga", 0.8352, 0.5013, 0.056], ["Ga", 0.0001, 0.834, 0.0565], ["Ga", 0.0005, 0.3347, 0.0559], ["N", 0.0, 0.5, 0.0706], ["N", 0.1667, 0.8333, 0.0706], ["N", 0.0, 0.0, 0.0706], ["N", 0.1667, 0.3333, 0.0706], ["N", 0.3333, 0.6667, 0.0706], ["N", 0.3333, 0.1667, 0.0706], ["N", 0.5, 0.5, 0.0706], ["N", 0.6667, 0.8333, 0.0706], ["N", 0.5, 0.0, 0.0706], ["N", 0.6667, 0.3333, 0.0706], ["N", 0.8333, 0.6667, 0.0706], ["N", 0.8333, 0.1667, 0.0706], ["Ga", 0.0, 0.5, 0.1132], ["Ga", 0.1667, 0.8333, 0.1132], ["Ga", 0.0, 0.0, 0.1132], ["Ga", 0.1667, 0.3333, 0.1132], ["Ga", 0.3333, 0.6667, 0.1132], ["Ga", 0.3333, 0.1667, 0.1132], ["Ga", 0.5, 0.5, 0.1132], ["Ga", 0.6667, 0.8333, 0.1132], ["Ga", 0.5, 0.0, 0.1132], ["Ga", 0.6667, 0.3333, 0.1132], ["Ga", 0.8333, 0.6667, 0.1132], ["Ga", 0.8333, 0.1667, 0.1132], ["N", 0.1667, 0.6667, 0.1272], ["N", 0.3333, 1.0, 0.1272], ["N", 0.1667, 0.1667, 0.1272], ["N", 0.3333, 0.5, 0.1272], ["N", 0.5, 0.8333, 0.1272], ["N", 0.5, 0.3333, 0.1272], ["N", 0.6667, 0.6667, 0.1272], ["N", 0.8333, 1.0, 0.1272], ["N", 0.6667, 0.1667, 0.1272], ["N", 0.8333, 0.5, 0.1272], ["N", 0.0, 0.8333, 0.1272], ["N", 1.0, 0.3333, 0.1272], ["Ga", 0.1667, 0.6667, 0.1698], ["Ga", 0.3333, 1.0, 0.1698], ["Ga", 0.1667, 0.1667, 0.1698], ["Ga", 0.3333, 0.5, 0.1698], ["Ga", 0.5, 0.8333, 0.1698], ["Ga", 0.5, 0.3333, 0.1698], ["Ga", 0.6667, 0.6667, 0.1698], ["Ga", 0.8333, 1.0, 0.1698], ["Ga", 0.6667, 0.1667, 0.1698], ["Ga", 0.8333, 0.5, 0.1698], ["Ga", 0.0, 0.8333, 0.1698], ["Ga", 1.0, 0.3333, 0.1698], ["N", 0.0, 0.5, 0.1838], ["N", 0.1667, 0.8333, 0.1838], ["N", 0.0, 0.0, 0.1838], ["N", 0.1667, 0.3333, 0.1838], ["N", 0.3333, 0.6667, 0.1838], ["N", 0.3333, 0.1667, 0.1838], ["N", 0.5, 0.5, 0.1838], ["N", 0.6667, 0.8333, 0.1838], ["N", 0.5, 0.0, 0.1838], ["N", 0.6667, 0.3333, 0.1838], ["N", 0.8333, 0.6667, 0.1838], ["N", 0.8333, 0.1667, 0.1838], ["Ga", 0.0, 0.5, 0.2265], ["Ga", 0.1667, 0.8333, 0.2265], ["Ga", 0.0, 0.0, 0.2265], ["Ga", 0.1667, 0.3333, 0.2265], ["Ga", 0.3333, 0.6667, 0.2265], ["Ga", 0.3333, 0.1667, 0.2265], ["Ga", 0.5, 0.5, 0.2265], ["Ga", 0.6667, 0.8333, 0.2265], ["Ga", 0.5, 0.0, 0.2265], ["Ga", 0.6667, 0.3333, 0.2265], ["Ga", 0.8333, 0.6667, 0.2265], ["Ga", 0.8333, 0.1667, 0.2265], ["N", 0.1667, 0.6667, 0.2404], ["N", 0.3333, 1.0, 0.2404], ["N", 0.1667, 0.1667, 0.2404], ["N", 0.3333, 0.5, 0.2404], ["N", 0.5, 0.8333, 0.2404], ["N", 0.5, 0.3333, 0.2404], ["N", 0.6667, 0.6667, 0.2404], ["N", 0.8333, 1.0, 0.2404], ["N", 0.6667, 0.1667, 0.2404], ["N", 0.8333, 0.5, 0.2404], ["N", 0.0, 0.8333, 0.2404], ["N", 1.0, 0.3333, 0.2404], ["H", 0.3333, 1.0, 0.2627], ["H", 0.1667, 0.1667, 0.2627], ["H", 0.3333, 0.5, 0.2627], ["H", 0.5, 0.8333, 0.2627], ["H", 0.6667, 0.6667, 0.2627], ["H", 0.6667, 0.1667, 0.2627], ["H", 0.8333, 0.5, 0.2627], ["H", 0.0, 0.8333, 0.2627], ["H", 1.0, 0.3333, 0.2627], ["O", 0.0238, 0.7162, 0.9098], ["O", 0.2888, 0.8672, 0.7742], ["O", 0.7133, 0.201, 0.7134], ["O", 0.0335, 0.6098, 0.8173], ["O", 0.9246, 0.7163, 0.6977], ["O", 0.2091, 0.4549, 0.8347], ["O", 0.8379, 0.1559, 0.9592], ["Ta", 0.5222, 0.7663, 0.6825], ["O", 0.9527, 0.9526, 0.653], ["O", 0.5799, 0.5755, 0.8536], ["O", 0.5793, 0.2705, 0.9062], ["O", 0.1825, 0.869, 0.8384], ["Ta", 0.6021, 0.5894, 0.8137], ["O", 0.8456, 0.5129, 0.8555], ["O", 0.3647, 0.2067, 0.6484], ["O", 0.2817, 0.9291, 0.7095], ["O", 0.9731, 0.5328, 0.6504], ["O", 0.3853, 0.6869, 0.6534], ["O", 0.6789, 0.3439, 0.6538], ["Ta", 0.0495, 0.4776, 0.7371], ["O", 0.9142, 0.4359, 0.9104], ["Ta", 0.6707, 0.1671, 0.8334], ["Ta", 0.8423, 0.9765, 0.8043], ["O", 0.1846, 0.8952, 0.6495], ["O", 0.8154, 0.8263, 0.9144], ["Ta", 0.9288, 0.947, 0.8756], ["Ta", 0.4974, 0.2468, 0.7858], ["O", 0.6459, 0.3251, 0.8217], ["O", 0.5025, 0.6647, 0.9126], ["Ta", 0.3441, 0.9416, 0.8154], ["Ta", 0.9491, 0.0942, 0.7389], ["O", 0.5923, 0.9562, 0.6874], ["O", 0.736, 0.0429, 0.8243], ["O", 0.3332, 0.1048, 0.8041], ["Ta", 0.4841, 0.8347, 0.9375], ["O", 0.6619, 0.8575, 0.9606], ["Ta", 0.8508, 0.5353, 0.6784], ["O", 0.183, 0.5029, 0.7716], ["Ta", 0.3335, 0.4783, 0.9359], ["O", 0.763, 0.5846, 0.8006], ["O", 0.7246, 0.8415, 0.8673], ["O", 0.9691, 0.0392, 0.8377], ["Ta", 0.6998, 0.1582, 0.7537], ["O", 0.4839, 0.0368, 0.8449], ["Ta", 0.8474, 0.4631, 0.8023], ["O", 0.3747, 0.1817, 0.9598], ["Ta", 0.7597, 0.4063, 0.8903], ["O", 0.6393, 0.9605, 0.9147], ["O", 0.1603, 0.4277, 0.7131], ["Ta", 0.3447, 0.8446, 0.7357], ["O", 0.6658, 0.3676, 0.9614], ["O", 0.9235, 0.4687, 0.7075], ["O", 0.9582, 0.1601, 0.6989], ["Sr", 0.3568, 0.4264, 0.7498], ["O", 0.1531, 0.3174, 0.6525], ["O", 0.1783, 0.1023, 0.6889], ["O", 0.9239, 0.7804, 0.8606], ["O", 0.8649, 0.7015, 0.9601], ["Ta", 0.2743, 0.5854, 0.8071], ["Ta", 0.1166, 0.6098, 0.9202], ["O", 0.1507, 0.8819, 0.9611], ["O", 0.4744, 0.0339, 0.6497], ["Ta", 0.151, 0.2684, 0.6909], ["O", 0.4738, 0.9572, 0.9626], ["O", 0.1212, 0.6125, 0.8747], ["O", 0.9418, 0.5248, 0.7664], ["O", 0.9731, 0.9924, 0.7748], ["Ta", 0.5091, 0.3268, 0.9384], ["O", 0.4844, 0.4094, 0.7972], ["O", 0.0658, 0.5615, 0.959], ["O", 0.3816, 0.6544, 0.9617], ["Ta", 0.2947, 0.0393, 0.6748], ["O", 0.6464, 0.7134, 0.6992], ["O", 0.6799, 0.8235, 0.6522], ["O", 0.9155, 0.0969, 0.8991], ["O", 0.4128, 0.7298, 0.7185], ["O", 0.7207, 0.7896, 0.805], ["Sr", 0.0022, 0.7859, 0.7479], ["O", 0.5608, 0.0954, 0.7919], ["O", 0.8966, 0.9206, 0.7175], ["O", 0.7005, 0.3219, 0.7682], ["Ta", 0.035, 0.6922, 0.854], ["O", 0.3638, 0.3728, 0.6985], ["Ta", 0.5061, 0.3663, 0.6771], ["O", 0.9611, 0.9881, 0.9579], ["O", 0.1907, 0.4822, 0.9123], ["O", 0.4963, 0.483, 0.9604], ["O", 0.8659, 0.3107, 0.8151], ["O", 0.7837, 0.1675, 0.6509], ["Ta", 0.8152, 0.0135, 0.9351], ["O", 0.3446, 0.7669, 0.8218], ["O", 0.1387, 0.2053, 0.7392], ["O", 0.4521, 0.6139, 0.796], ["Ta", 0.6388, 0.1428, 0.675], ["O", 0.7518, 0.2446, 0.8699], ["O", 0.9187, 0.2666, 0.7484], ["Ta", 0.0023, 0.8413, 0.9365], ["O", 0.4841, 0.1813, 0.6916], ["O", 0.3873, 0.3732, 0.9132], ["Sr", 0.0261, 0.3363, 0.8699], ["O", 0.2043, 0.352, 0.9616], ["O", 0.6699, 0.4696, 0.6988], ["Ta", 0.833, 0.8164, 0.6792], ["O", 0.5288, 0.9951, 0.7418], ["O", 0.1553, 0.6768, 0.7329], ["O", 0.3035, 0.768, 0.9201], ["O", 0.5201, 0.4924, 0.649], ["O", 0.7003, 0.5418, 0.9031], ["O", 0.7749, 0.0347, 0.7673], ["Ta", 0.6529, 0.6797, 0.8911], ["O", 0.8112, 0.6622, 0.6512], ["O", 0.4355, 0.2504, 0.7502], ["O", 0.0725, 0.9751, 0.9018]]}, "structure_after_r2scan": {"lattice_angstrom": [[9.567, 5.524, 0.0], [-9.567, 5.524, 0.0], [0.0, 0.0, 45.874]], "sites_fractional": [["Ga", 0.9977, 0.5029, 0.612], ["Ga", 0.1663, 0.8363, 0.6111], ["Ga", 0.9939, 0.9938, 0.6136], ["Ga", 0.1636, 0.3302, 0.613], ["Ga", 0.3377, 0.6675, 0.6136], ["Ga", 0.3352, 0.1706, 0.6092], ["Ga", 0.5007, 0.5002, 0.6104], ["Ga", 0.6682, 0.8348, 0.6121], ["Ga", 0.4942, 0.0017, 0.6102], ["Ga", 0.6672, 0.334, 0.6119], ["Ga", 0.8286, 0.6646, 0.6106], ["Ga", 0.828, 0.1669, 0.6121], ["N", 0.1702, 0.6686, 0.5994], ["N", 0.3301, 0.0014, 0.5959], ["N", 0.1611, 0.1624, 0.5987], ["N", 0.3302, 0.4977, 0.5987], ["N", 0.501, 0.836, 0.5985], ["N", 0.5032, 0.3354, 0.5964], ["N", 0.6647, 0.6686, 0.5968], ["N", 0.8333, 0.0028, 0.5984], ["N", 0.6635, 0.1674, 0.597], ["N", 0.8308, 0.4997, 0.597], ["N", 0.9969, 0.8309, 0.5977], ["N", 0.9981, 0.3343, 0.5992], ["Ga", 0.1676, 0.6671, 0.5559], ["Ga", 0.333, 0.0001, 0.5543], ["Ga", 0.165, 0.1656, 0.5556], ["Ga", 0.3326, 0.4996, 0.5556], ["Ga", 0.5004, 0.8336, 0.5555], ["Ga", 0.5014, 0.3339, 0.5545], ["Ga", 0.6666, 0.6671, 0.5548], ["Ga", 0.8335, 0.0005, 0.5556], ["Ga", 0.6663, 0.1672, 0.5549], ["Ga", 0.8326, 0.4997, 0.5549], ["Ga", 0.9996, 0.8333, 0.5552], ["Ga", 0.9997, 0.3334, 0.5559], ["N", 0.0, 0.5, 0.5411], ["N", 0.1667, 0.8333, 0.5411], ["N", 0.0, 0.0, 0.5411], ["N", 0.1667, 0.3333, 0.5411], ["N", 0.3333, 0.6667, 0.5411], ["N", 0.3333, 0.1667, 0.5411], ["N", 0.5, 0.5, 0.5411], ["N", 0.6667, 0.8333, 0.5411], ["N", 0.5, 0.0, 0.5411], ["N", 0.6667, 0.3333, 0.5411], ["N", 0.8333, 0.6667, 0.5411], ["N", 0.8333, 0.1667, 0.5411], ["Ga", 0.0, 0.5, 0.4984], ["Ga", 0.1667, 0.8333, 0.4984], ["Ga", 0.0, 0.0, 0.4984], ["Ga", 0.1667, 0.3333, 0.4984], ["Ga", 0.3333, 0.6667, 0.4984], ["Ga", 0.3333, 0.1667, 0.4984], ["Ga", 0.5, 0.5, 0.4984], ["Ga", 0.6667, 0.8333, 0.4984], ["Ga", 0.5, 0.0, 0.4984], ["Ga", 0.6667, 0.3333, 0.4984], ["Ga", 0.8333, 0.6667, 0.4984], ["Ga", 0.8333, 0.1667, 0.4984], ["N", 0.1667, 0.6667, 0.4844], ["N", 0.3333, 1.0, 0.4844], ["N", 0.1667, 0.1667, 0.4844], ["N", 0.3333, 0.5, 0.4844], ["N", 0.5, 0.8333, 0.4844], ["N", 0.5, 0.3333, 0.4844], ["N", 0.6667, 0.6667, 0.4844], ["N", 0.8333, 1.0, 0.4844], ["N", 0.6667, 0.1667, 0.4844], ["N", 0.8333, 0.5, 0.4844], ["N", 0.0, 0.8333, 0.4844], ["N", 1.0, 0.3333, 0.4844], ["Ga", 0.1667, 0.6667, 0.4418], ["Ga", 0.3333, 1.0, 0.4418], ["Ga", 0.1667, 0.1667, 0.4418], ["Ga", 0.3333, 0.5, 0.4418], ["Ga", 0.5, 0.8333, 0.4418], ["Ga", 0.5, 0.3333, 0.4418], ["Ga", 0.6667, 0.6667, 0.4418], ["Ga", 0.8333, 1.0, 0.4418], ["Ga", 0.6667, 0.1667, 0.4418], ["Ga", 0.8333, 0.5, 0.4418], ["Ga", 0.0, 0.8333, 0.4418], ["Ga", 1.0, 0.3333, 0.4418], ["N", 0.0, 0.5, 0.4278], ["N", 0.1667, 0.8333, 0.4278], ["N", 0.0, 0.0, 0.4278], ["N", 0.1667, 0.3333, 0.4278], ["N", 0.3333, 0.6667, 0.4278], ["N", 0.3333, 0.1667, 0.4278], ["N", 0.5, 0.5, 0.4278], ["N", 0.6667, 0.8333, 0.4278], ["N", 0.5, 0.0, 0.4278], ["N", 0.6667, 0.3333, 0.4278], ["N", 0.8333, 0.6667, 0.4278], ["N", 0.8333, 0.1667, 0.4278], ["Ga", 0.0, 0.5, 0.3852], ["Ga", 0.1667, 0.8333, 0.3852], ["Ga", 0.0, 0.0, 0.3852], ["Ga", 0.1667, 0.3333, 0.3852], ["Ga", 0.3333, 0.6667, 0.3852], ["Ga", 0.3333, 0.1667, 0.3852], ["Ga", 0.5, 0.5, 0.3852], ["Ga", 0.6667, 0.8333, 0.3852], ["Ga", 0.5, 0.0, 0.3852], ["Ga", 0.6667, 0.3333, 0.3852], ["Ga", 0.8333, 0.6667, 0.3852], ["Ga", 0.8333, 0.1667, 0.3852], ["N", 0.1667, 0.6667, 0.3712], ["N", 0.3333, 1.0, 0.3712], ["N", 0.1667, 0.1667, 0.3712], ["N", 0.3333, 0.5, 0.3712], ["N", 0.5, 0.8333, 0.3712], ["N", 0.5, 0.3333, 0.3712], ["N", 0.6667, 0.6667, 0.3712], ["N", 0.8333, 1.0, 0.3712], ["N", 0.6667, 0.1667, 0.3712], ["N", 0.8333, 0.5, 0.3712], ["N", 0.0, 0.8333, 0.3712], ["N", 1.0, 0.3333, 0.3712], ["H", 0.3333, 1.0, 0.349], ["H", 0.1667, 0.1667, 0.349], ["H", 0.3333, 0.5, 0.349], ["H", 0.5, 0.8333, 0.349], ["H", 0.6667, 0.6667, 0.349], ["H", 0.6667, 0.1667, 0.349], ["H", 0.8333, 0.5, 0.349], ["H", 0.0, 0.8333, 0.349], ["H", 1.0, 0.3333, 0.349], ["Ga", 0.008, 0.5063, 0.9978], ["Ga", 0.1678, 0.8377, 0.9996], ["Ga", 0.9961, 0.9966, 0.9988], ["Ga", 0.1689, 0.3316, 0.0011], ["Ga", 0.3378, 0.6636, 0.0013], ["Ga", 0.3364, 0.1659, 0.0001], ["Ga", 0.5015, 0.4977, 0.0007], ["Ga", 0.6664, 0.8322, 0.0006], ["Ga", 0.4981, 0.9962, 0.0012], ["Ga", 0.6695, 0.3365, 0.0003], ["Ga", 0.8361, 0.6664, 0.9992], ["Ga", 0.8343, 0.1664, 0.9993], ["N", 0.1729, 0.6719, 0.0132], ["N", 0.3343, 0.0001, 0.0144], ["N", 0.1655, 0.1615, 0.0129], ["N", 0.3351, 0.4973, 0.0153], ["N", 0.5014, 0.8315, 0.0152], ["N", 0.5012, 0.3324, 0.015], ["N", 0.6687, 0.6658, 0.0133], ["N", 0.8337, 0.0004, 0.014], ["N", 0.6673, 0.1662, 0.0128], ["N", 0.8401, 0.5017, 0.0132], ["N", 0.0, 0.8343, 0.0143], ["N", 0.0013, 0.3353, 0.0125], ["Ga", 0.1674, 0.6677, 0.0561], ["Ga", 0.3331, 0.9999, 0.0566], ["Ga", 0.1663, 0.1652, 0.0561], ["Ga", 0.3339, 0.4998, 0.0572], ["Ga", 0.5002, 0.833, 0.0571], ["Ga", 0.4999, 0.3332, 0.0569], ["Ga", 0.6672, 0.6665, 0.0562], ["Ga", 0.8337, 0.0001, 0.0564], ["Ga", 0.6668, 0.1667, 0.0561], ["Ga", 0.8348, 0.5008, 0.056], ["Ga", 0.9998, 0.8337, 0.0564], ["Ga", 0.9999, 0.3341, 0.0559], ["N", 0.0, 0.5, 0.0706], ["N", 0.1667, 0.8333, 0.0706], ["N", 0.0, 0.0, 0.0706], ["N", 0.1667, 0.3333, 0.0706], ["N", 0.3333, 0.6667, 0.0706], ["N", 0.3333, 0.1667, 0.0706], ["N", 0.5, 0.5, 0.0706], ["N", 0.6667, 0.8333, 0.0706], ["N", 0.5, 0.0, 0.0706], ["N", 0.6667, 0.3333, 0.0706], ["N", 0.8333, 0.6667, 0.0706], ["N", 0.8333, 0.1667, 0.0706], ["Ga", 0.0, 0.5, 0.1132], ["Ga", 0.1667, 0.8333, 0.1132], ["Ga", 0.0, 0.0, 0.1132], ["Ga", 0.1667, 0.3333, 0.1132], ["Ga", 0.3333, 0.6667, 0.1132], ["Ga", 0.3333, 0.1667, 0.1132], ["Ga", 0.5, 0.5, 0.1132], ["Ga", 0.6667, 0.8333, 0.1132], ["Ga", 0.5, 0.0, 0.1132], ["Ga", 0.6667, 0.3333, 0.1132], ["Ga", 0.8333, 0.6667, 0.1132], ["Ga", 0.8333, 0.1667, 0.1132], ["N", 0.1667, 0.6667, 0.1272], ["N", 0.3333, 1.0, 0.1272], ["N", 0.1667, 0.1667, 0.1272], ["N", 0.3333, 0.5, 0.1272], ["N", 0.5, 0.8333, 0.1272], ["N", 0.5, 0.3333, 0.1272], ["N", 0.6667, 0.6667, 0.1272], ["N", 0.8333, 1.0, 0.1272], ["N", 0.6667, 0.1667, 0.1272], ["N", 0.8333, 0.5, 0.1272], ["N", 0.0, 0.8333, 0.1272], ["N", 1.0, 0.3333, 0.1272], ["Ga", 0.1667, 0.6667, 0.1698], ["Ga", 0.3333, 1.0, 0.1698], ["Ga", 0.1667, 0.1667, 0.1698], ["Ga", 0.3333, 0.5, 0.1698], ["Ga", 0.5, 0.8333, 0.1698], ["Ga", 0.5, 0.3333, 0.1698], ["Ga", 0.6667, 0.6667, 0.1698], ["Ga", 0.8333, 1.0, 0.1698], ["Ga", 0.6667, 0.1667, 0.1698], ["Ga", 0.8333, 0.5, 0.1698], ["Ga", 0.0, 0.8333, 0.1698], ["Ga", 1.0, 0.3333, 0.1698], ["N", 0.0, 0.5, 0.1838], ["N", 0.1667, 0.8333, 0.1838], ["N", 0.0, 0.0, 0.1838], ["N", 0.1667, 0.3333, 0.1838], ["N", 0.3333, 0.6667, 0.1838], ["N", 0.3333, 0.1667, 0.1838], ["N", 0.5, 0.5, 0.1838], ["N", 0.6667, 0.8333, 0.1838], ["N", 0.5, 0.0, 0.1838], ["N", 0.6667, 0.3333, 0.1838], ["N", 0.8333, 0.6667, 0.1838], ["N", 0.8333, 0.1667, 0.1838], ["Ga", 0.0, 0.5, 0.2265], ["Ga", 0.1667, 0.8333, 0.2265], ["Ga", 0.0, 0.0, 0.2265], ["Ga", 0.1667, 0.3333, 0.2265], ["Ga", 0.3333, 0.6667, 0.2265], ["Ga", 0.3333, 0.1667, 0.2265], ["Ga", 0.5, 0.5, 0.2265], ["Ga", 0.6667, 0.8333, 0.2265], ["Ga", 0.5, 0.0, 0.2265], ["Ga", 0.6667, 0.3333, 0.2265], ["Ga", 0.8333, 0.6667, 0.2265], ["Ga", 0.8333, 0.1667, 0.2265], ["N", 0.1667, 0.6667, 0.2404], ["N", 0.3333, 1.0, 0.2404], ["N", 0.1667, 0.1667, 0.2404], ["N", 0.3333, 0.5, 0.2404], ["N", 0.5, 0.8333, 0.2404], ["N", 0.5, 0.3333, 0.2404], ["N", 0.6667, 0.6667, 0.2404], ["N", 0.8333, 1.0, 0.2404], ["N", 0.6667, 0.1667, 0.2404], ["N", 0.8333, 0.5, 0.2404], ["N", 0.0, 0.8333, 0.2404], ["N", 1.0, 0.3333, 0.2404], ["H", 0.3333, 1.0, 0.2627], ["H", 0.1667, 0.1667, 0.2627], ["H", 0.3333, 0.5, 0.2627], ["H", 0.5, 0.8333, 0.2627], ["H", 0.6667, 0.6667, 0.2627], ["H", 0.6667, 0.1667, 0.2627], ["H", 0.8333, 0.5, 0.2627], ["H", 0.0, 0.8333, 0.2627], ["H", 1.0, 0.3333, 0.2627], ["O", 0.0181, 0.7012, 0.9087], ["O", 0.2864, 0.8425, 0.7754], ["O", 0.7069, 0.1855, 0.7141], ["O", 0.0222, 0.5919, 0.8182], ["O", 0.9229, 0.7054, 0.6975], ["O", 0.1985, 0.4306, 0.8347], ["O", 0.8345, 0.144, 0.9589], ["Ta", 0.5186, 0.7542, 0.6822], ["O", 0.9509, 0.9451, 0.6529], ["O", 0.5694, 0.5561, 0.8545], ["O", 0.567, 0.2515, 0.9066], ["O", 0.1733, 0.8477, 0.8396], ["Ta", 0.5902, 0.5685, 0.8146], ["O", 0.836, 0.4906, 0.8565], ["O", 0.3636, 0.1972, 0.6488], ["O", 0.2855, 0.9157, 0.7095], ["O", 0.9713, 0.5226, 0.6506], ["O", 0.3824, 0.68, 0.653], ["O", 0.6769, 0.3362, 0.6538], ["Ta", 0.0431, 0.462, 0.7379], ["O", 0.9056, 0.4175, 0.9111], ["Ta", 0.6602, 0.1441, 0.8342], ["Ta", 0.8334, 0.9547, 0.8043], ["O", 0.1839, 0.8855, 0.6498], ["O", 0.8074, 0.8101, 0.9148], ["Ta", 0.9188, 0.9287, 0.8753], ["Ta", 0.4863, 0.2242, 0.787], ["O", 0.6363, 0.3023, 0.8227], ["O", 0.4957, 0.6525, 0.9128], ["Ta", 0.3368, 0.9188, 0.8166], ["Ta", 0.9436, 0.077, 0.7392], ["O", 0.5851, 0.9435, 0.6876], ["O", 0.7306, 0.0246, 0.8246], ["O", 0.3228, 0.0801, 0.805], ["Ta", 0.4769, 0.8234, 0.9371], ["O", 0.6564, 0.8462, 0.9604], ["Ta", 0.8487, 0.524, 0.6785], ["O", 0.174, 0.4865, 0.7721], ["Ta", 0.3288, 0.4682, 0.9361], ["O", 0.7501, 0.5617, 0.8016], ["O", 0.7151, 0.8234, 0.8676], ["O", 0.9617, 0.0176, 0.8374], ["Ta", 0.6941, 0.1421, 0.7543], ["O", 0.4748, 0.0127, 0.8464], ["Ta", 0.8376, 0.4431, 0.8033], ["O", 0.3681, 0.173, 0.9602], ["Ta", 0.7496, 0.3851, 0.8912], ["O", 0.6333, 0.9497, 0.9147], ["O", 0.1549, 0.4119, 0.7141], ["Ta", 0.341, 0.8259, 0.7361], ["O", 0.6613, 0.3569, 0.9611], ["O", 0.9194, 0.4561, 0.7078], ["O", 0.9551, 0.1456, 0.6993], ["Sr", 0.3491, 0.4071, 0.7511], ["O", 0.1519, 0.3069, 0.6531], ["O", 0.1771, 0.0904, 0.6896], ["O", 0.9084, 0.7573, 0.8613], ["O", 0.8601, 0.6866, 0.9598], ["Ta", 0.2627, 0.5652, 0.8081], ["Ta", 0.1102, 0.5945, 0.9198], ["O", 0.1471, 0.8681, 0.9604], ["O", 0.4723, 0.0255, 0.6498], ["Ta", 0.1476, 0.2554, 0.6914], ["O", 0.4667, 0.9454, 0.9625], ["O", 0.1103, 0.589, 0.8748], ["O", 0.9327, 0.5049, 0.7672], ["O", 0.9621, 0.9676, 0.7747], ["Ta", 0.5034, 0.3159, 0.9385], ["O", 0.4736, 0.3868, 0.7985], ["O", 0.0606, 0.5506, 0.9589], ["O", 0.3769, 0.6455, 0.9618], ["Ta", 0.2938, 0.0277, 0.6755], ["O", 0.6454, 0.7033, 0.6986], ["O", 0.6776, 0.8166, 0.6521], ["O", 0.9073, 0.0787, 0.8987], ["O", 0.4083, 0.7125, 0.7185], ["O", 0.7081, 0.768, 0.8053], ["Sr", 0.9928, 0.765, 0.7484], ["O", 0.5527, 0.0744, 0.7931], ["O", 0.8942, 0.9066, 0.7175], ["O", 0.6907, 0.3026, 0.7691], ["Ta", 0.0245, 0.6742, 0.8554], ["O", 0.3607, 0.3598, 0.6996], ["Ta", 0.503, 0.357, 0.6774], ["O", 0.9568, 0.9745, 0.9576], ["O", 0.1843, 0.4675, 0.9125], ["O", 0.4929, 0.475, 0.9603], ["O", 0.8581, 0.2928, 0.8164], ["O", 0.7804, 0.157, 0.6511], ["Ta", 0.8084, 0.9994, 0.935], ["O", 0.3357, 0.7443, 0.8242], ["O", 0.1324, 0.1883, 0.7402], ["O", 0.4398, 0.592, 0.7967], ["Ta", 0.6355, 0.1313, 0.6753], ["O", 0.7407, 0.2232, 0.8709], ["O", 0.9117, 0.251, 0.7486], ["Ta", 0.9974, 0.8275, 0.9364], ["O", 0.4832, 0.1729, 0.6919], ["O", 0.3803, 0.3611, 0.9134], ["Sr", 0.0126, 0.3188, 0.8698], ["O", 0.2001, 0.3433, 0.962], ["O", 0.6676, 0.4606, 0.6988], ["Ta", 0.8311, 0.8062, 0.6788], ["O", 0.5253, 0.9762, 0.7429], ["O", 0.1486, 0.6617, 0.7333], ["O", 0.2971, 0.7539, 0.9194], ["O", 0.5144, 0.4844, 0.6496], ["O", 0.6905, 0.5227, 0.904], ["O", 0.7713, 0.0193, 0.7678], ["Ta", 0.6453, 0.6624, 0.8917], ["O", 0.8091, 0.6526, 0.651], ["O", 0.4251, 0.228, 0.7514], ["O", 0.063, 0.9565, 0.9015]]}, "definitions": "The barrier for holes is the channel's valence edge less the insulator's, and that for electrons is the insulator's conduction edge less the channel's. By our own rule, the glass's valence edge passes over one filled level for every 20 anions, which in oxides usually puts it 0.2 to 0.7 eV under the highest, and with nitrogen can put it further. Its conduction edge passes over up to as many empty levels that are spread over fewer than ten atoms.", "run_times": ["r²SCAN and HSE06 on the channel's crystal (4 atoms): 11 s on 16 vCPUs (Intel Xeon).", "melt, quench and vibrations of the glass with PET-MAD, 6 runs (97 atoms): 2,061 to 2,220 s each on 4 vCPUs (AMD EPYC).", "r²SCAN relaxation of the glass in the DFT code, 6 runs (97 atoms): 237 to 556 s each on 16 vCPUs (AMD EPYC, Intel Xeon).", "levels of the glass in the DFT code, once with HSE06 and twice with dielectric-dependent PBE0, 6 runs (97 atoms): 220 to 418 s each on 16 vCPUs (AMD EPYC, Intel Xeon).", "melt and quench of the insulator on the channel with PET-MAD, 10 runs (281 atoms): 692 to 2,181 s each on 16 vCPUs (AMD EPYC, Intel Xeon).", "r²SCAN relaxation of the stack in the DFT code, 10 runs (371 atoms): 434 to 708 s each on 16 vCPUs (AMD EPYC, Intel Xeon)."]}